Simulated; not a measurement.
{"formula": "Cs2RbMo3F12", "space_group": "R-3m", "property": "band gap", "method": {"name": "HSE06, without phonons or spin–orbit coupling", "program": "dft", "known_error": "In our one test on a magnet of a 4d or 5d metal HSE06's gap was about 2 eV wider than the measured one, and in 44 magnetic insulators of 3d metals it missed by 0.7 eV on average."}, "notes": ["The least direct gap is taken within one spin.", "Excitations within a partly filled d shell can absorb light far below this gap.", "An atomic sphere holds only a third to three quarters of a 4d or 5d ion's spin.", "Coordinates of k are in the reciprocal axes of the conventional cell.", "The remaining notes are on the crystal's structure and ground state.", "The gap in r²SCAN+U may be too narrow, but a U on Mo or W can also open a gap in a crystal that is really a metal.", "r²SCAN+U can choose the wrong magnetic order, or give one to a crystal that really has none."], "caution": "The crystal's structure or ground state is in some doubt; see the notes after the results.", "structure": {"cell": {"a": 7.82, "c": 19.324}, "sites": [["Cs", "6c", 0, 0, 0.3813], ["Rb", "3a", 0, 0, 0], ["Mo", "9d", 0.5, 0, 0.5], ["F", "18h", 0.1308, 0.8692, 0.1489], ["F", "18h", 0.1448, 0.8552, 0.7298]], "relaxed_in": "r²SCAN+U (U = 2.7 eV on Mo)", "starting_structure": "a calculated one from the Alexandria database"}, "values": {"band_gap_eV": 3.36, "gap_type": "between opposite spins", "valence_top_at": "zone-boundary point k = (0, 0.5, 1)", "conduction_bottom_at": "Γ", "least_direct_gap_eV": 3.42, "least_direct_gap_at": "Γ", "sizes_of_the_largest_moments_within_atomic_spheres_μB": {"Mo": 1.69}}, "ground_state": {"method": "r²SCAN+U", "program": "dft", "energy_above_hull_meV_per_atom": 8, "band_gap_eV": 3.58, "magnetic_order": "ferrimagnetic", "kind_of_order_is_decided_in_this_method": false}, "notes_on_the_results": {"notes": ["The valence top is in the majority spin, and the conduction bottom in the other.", "The remaining notes are on the crystal's structure and ground state.", "The magnetic order is undecided, since the lowest states are too close to rank with confidence.", "The gap depends on the order: in r²SCAN+U and on the same k-points, another state, with opposed spins and no net moment, has a gap that is 0.30 eV wider."]}, "run_times": {"this_property": ["HSE06 single point with band energies (18 atoms, 16 k-points, bands at 3 k-points, spin-polarised): 28 s on 16 vCPUs (AMD EPYC).", "PBEsol+U single point (18 atoms, 2×2×2 k-mesh, spin-polarised): 15 s on 4 vCPUs (Intel Xeon).", "HSE06 single point (18 atoms, 16 k-points, spin-polarised): 22 s on 16 vCPUs (Intel Xeon).", "Together these used 14 vCPU-minutes."]}}